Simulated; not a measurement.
{"formula": "AgSe2O5", "space_group": "C2/c", "property": "lattice thermal conductivity", "of": {"temperature_K": 600}, "method": {"name": "the phonons' Boltzmann equation with three-phonon, four-phonon and isotope scattering but none by spins, and wave-like tunnelling between branches, on forces from r²SCAN+rVV10", "program": "The DFT code, phono3py 4.13 and FourPhonon 1.3, with our own scripts for the force constants", "known_error": "Our test against measurement left out runs that failed such a check."}, "notes": ["The crystal is taken as perfectly ordered, and any mixing of its elements on one kind of site, as in a solid solution, would usually lower the conductivity, and greatly if their masses differ widely.", "The forces are those of the antiferromagnetic state that was calculated, at 0 K. Heat that the spins carry is left out, and so is their scattering of phonons. That scattering would lower the lattice's part, above all where the spins are disordered. In our test at 300 K, MnF₂, MnO and MnTe, and NiO and Fe₂O₃ with a U, came out at 0.7 to 1.4 times their measured conductivities, but Cr₂O₃ at 3.4 times.", "An element's sites are numbered in the order in which the structure lists them.", "Wavevectors q are in the reciprocal axes of the conventional cell.", "The remaining notes are on the crystal's structure and ground state.", "Without a U, the gap in r²SCAN+rVV10 of a compound with moments on an open d shell can be several times too narrow.", "r²SCAN+rVV10 can choose the wrong magnetic order, or give one to a crystal that really has none."], "caution": "Some of these results are doubtful; see the notes after them.", "values": {"conductivity_W_per_m_K": null}, "structure": {"cell": {"a": 12.396, "b": 5.534, "c": 7.42, "beta": 110.56}, "sites": [["Ag", "4a", 0, 0, 0], ["Se", "8f", 0.1418, 0.4314, 0.3307], ["O", "4e", 0, 0.5765, 0.25], ["O", "8f", 0.1333, 0.2492, 0.1468], ["O", "8f", 0.1325, 0.2451, 0.5038]], "relaxed_in": "r²SCAN+rVV10", "starting_structure": "a guess, made by putting other elements into another crystal's structure, and relaxing or resizing it with learned potentials"}, "ground_state": {"method": "r²SCAN+rVV10", "program": "dft", "energy_above_hull_meV_per_atom": 6, "magnetic_order": "antiferromagnetic"}, "notes_on_the_results": {"notes": ["The conductivity isn't settled, since much of the heat would pass by tunnelling between modes, which this method overestimates in a crystal of weakly bound layers, chains or molecules.", "The solution itself came to 1.17 W/(m K), as a mean over directions. That and the figures below may be far off, and count as no values. The force constants were fitted to the forces in 46 randomly displaced supercells, with Born charges found by perturbation theory with PBEsol+U, on the crystal as relaxed in that, with a U of 5 eV on Ag.", "By direction, the solution came to 0.99 W/(m K) along a, 1.22 along b and 1.32 along c, and its principal values are 0.96, 1.22 and 1.32. The lowest lies 3° from the normal to b and c. The lowest isn't settled, since much of it is tunnelling between modes, which this method overestimates across weakly bound layers or chains. The middle principal value, 1.22, may be too high, since 24% of it is tunnelling between modes, which this method overestimates across weakly bound chains or molecules.", "The heat capacity is 2.58 MJ/(m³ K). In displacements as large as classical thermal motion's, the cubic forces are 24% of the harmonic ones. The strongest bonds set that figure, which says little of a loosely held atom. Over all the modes, most of which carry little heat, the phonons' widths are on average 6.3% of their frequencies. Four-phonon collisions make 21% of the scattering of those that carry the heat.", "Half of the heat is carried by phonons below 39 cm⁻¹, and nine tenths below 241, in a spectrum that reaches 838 and whose widest gap runs from 550 to 721. Half is carried by free paths of over 6.9 nm, in modes that hold 1.2% of the heat capacity. Half is carried by phonons that are faster than 1.7 km/s, and half by those that live longer than 3.7 ps. These medians follow whichever modes still carry the heat, so more scattering can raise them.", "By frequency, in steps of 50 cm⁻¹ from zero, the shares of the heat are 63, 17, 6, 3, 2, 2 and 3%, with 5% above 350. By branch, counted from the lowest at each wavevector, the first 6 carry 21, 27, 21, 2, 2 and 1%, and the other 42 together 25%.", "These are the 8 modes with the largest shares of the heat on this mesh of 378 wavevectors, each with its number of equivalent wavevectors, its frequency, speed and lifetime, and their joint share: branch 3 at q = (0, 1/9, 0), ×2, 20 cm⁻¹, 3.0 km/s, 16 ps, 2.5%; branch 2 at q = (0, 1/9, 0), ×2, 13 cm⁻¹, 1.9 km/s, 32 ps, 2.0%; branch 3 at q = (0, 1/9, 1/7), ×4, 30 cm⁻¹, 3.0 km/s, 7.0 ps, 2.0%; branch 3 at q = (0, 0, 1/7), ×2, 21 cm⁻¹, 3.0 km/s, 13 ps, 2.0%; branch 3 at q = (1/3, 0, 0), ×2, 32 cm⁻¹, 3.1 km/s, 8.2 ps, 1.8%; branch 2 at q = (1/3, 1/9, 0), ×4, 23 cm⁻¹, 2.0 km/s, 12 ps, 1.8%; branch 1 at q = (0, 1/9, 0), ×2, 11 cm⁻¹, 1.7 km/s, 35 ps, 1.7%; branch 3 at q = (1/3, 1/9, 0), ×4, 36 cm⁻¹, 2.6 km/s, 6.4 ps, 1.6%. The modes nearest Γ also stand for the longer waves that the mesh misses, so their shares, and those of the lowest frequencies, depend on the mesh. The four-phonon rates are sampled at random, so the lifetime and share of a mode that is scattered mostly that way can be far off.", "It would be 21% higher without four-phonon scattering, the same with one isotope of each element, and the same by relaxation times, which treat every collision as resisting the flow. Tunnelling between modes gives 28% of it, or 0.32 W/(m K), which is left out of the shares of the heat above. Our own correction for the longest sound waves, which phono3py's mesh samples poorly, gives 9% of the conductivity. In grains of 100 nm, whose walls scatter every phonon, it is 1.07 W/(m K), or 91% as much. That includes 0.32 W/(m K) of tunnelling, which was calculated again with the walls' scattering added to the modes' widths. Of the heat in those grains, tunnelling aside, half is carried below 43 cm⁻¹ and nine tenths below 267, and the lowest three branches carry 65%. Tunnelling isn't calculated again for the mean values without four-phonon scattering and with one isotope of each element, but is held at 0.32 W/(m K).", "By the fitted force constants, the lowest optical mode at Γ is 58 cm⁻¹, with 71% of its kinetic energy on Ag, 15% on Se and 14% on O; and the lowest mode of the waves that double the cell, at q = (0, 0, 1/2), is 37 cm⁻¹, with 43% of its kinetic energy on Ag, 32% on Se and 25% on O (12% on O2). Under 40 cm⁻¹ the fit can be off by tens of cm⁻¹, and can hide a weak instability. A mode can be low because its atoms are heavy, so these shares needn't show which atom is held most loosely.", "At 600 K its phonons are strongly damped. Heat then also shifts their frequencies, which is left out, and can change the value by a third or more.", "A separate calculation of its harmonic spectrum, by frozen waves, found no imaginary mode at its own wavevectors."]}, "run_times": {"this_property": ["Drawing of randomly displaced supercells: 2 s on 4 vCPUs (AMD EPYC).", "r²SCAN+rVV10 single point, 50 runs (spin-polarised): from 69 s (96 atoms, 12 k-points) to 7.8 min (160 atoms, 30 k-points) on 16 vCPUs (AMD EPYC), summing to 2.5 h.", "PBEsol+U single point, 2 runs (32 atoms, 18 k-points, spin-polarised): 18 to 22 s each on 4 vCPUs (AMD EPYC).", "PBEsol+U single point (32 atoms, 96 k-points, spin-polarised): 24 s on 16 vCPUs (AMD EPYC).", "PBEsol+U search for the lowest filling of the orbitals (32 atoms, 9 k-points, spin-polarised, light settings): 36 s on 4 vCPUs (AMD EPYC).", "PBEsol+U relaxation, 2 runs (32 atoms, spin-polarised): 28 s (80 k-points, 2 steps) and 41 s (48 k-points, 11 steps) on 16 vCPUs (AMD EPYC).", "PBEsol+U single point with band energies, 2 runs (32 atoms, 80 k-points, spin-polarised): 37 s (bands at 43 k-points) and 64 s (bands at 102 k-points) on 16 vCPUs (AMD EPYC).", "PBEsol+U DFPT permittivity and Born charges with their ground state (32 atoms, 80 k-points, 320-point k-mesh for the field's response in a reduced basis, spin-polarised): 24 min on 32 vCPUs (Intel Xeon).", "phono3py and FourPhonon, phonon Boltzmann transport with three-phonon scattering and randomly sampled four-phonon processes, after a fit of force constants to given forces (16 atoms, 378 three-phonon q-points): 5.4 min on 16 vCPUs (AMD EPYC).", "Together these used 56 vCPU-hours."]}}